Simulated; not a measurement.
{"fragment": "SiH3", "formula": "SiH3", "covered_by": "F*, 12 in the cell, or 11.9 a nm²", "face": "Rh(111)", "about": "Part of a network of reactions for the thermal atomic layer deposition of Rh on itself. The slab was cut from the crystal at rev-vdW-DF2's lattice (a = 3.811 Å), and is 6.6 Å thick, with its lowest 50% of atoms held. In rev-vdW-DF2's tests of this slab with Cl, CO and an adatom, a finer k-mesh than the energies' moved an energy of adsorption by up to 0.01 eV (0.6%), a wider cell (where the site was the same) by 0.04 eV (2.1%), and more held layers by 0.06 eV (3.0%), where the percentages are of those energies' mean size. The clean slab has no moment in rev-vdW-DF2, but r²SCAN+rVV10 has a magnetic state that is 3 meV an atom lower, which isn't used.", "method": "Plane-wave PAW DFT in our DFT code. rev-vdW-DF2 made the structures and vibrations, from starts that learned potentials proposed, and r²SCAN+rVV10, optB88-vdW and RPBE are single points on those structures. optB88-vdW is close kin to rev-vdW-DF2, so their agreement shows little. RPBE has no dispersion, so it binds large fragments too weakly, to the slab and to each other. A star marks what is adsorbed. Energies are electronic, with no zero-point energy unless they say so. PET-MAD ran with D3 dispersion. The slab is Rh64, with its lowest 32 atoms held, in a cell of 1.01 nm² by 22.5 Å, with a dipole correction. Its k-mesh is 2×2 shifted for structures and 3×3 shifted for energies, which are extrapolated from a Gaussian smearing of 0.2 eV. Each energy had a search for lower electronic states. rev-vdW-DF2's also tested for a magnet, and the other methods have spin only where it found one. In a bond or a structure the slab's atoms are marked (s) and the layer's (l), and z is from the slab's highest atom under the layer alone. Atoms count as bonded within 1.22 times the sum of their covalent radii plus 0.1 Å, and hollows of different stacking aren't told apart. Wavenumbers are with the slab held still, so by the reduced mass the stretch of a bond to one of its atoms is too low, by up to about half where that atom is much the lighter. The layer is held still too, so the stretch of a heavy atom's bond to one of its light atoms can be several times too low. The layer's copies are spectators, and whatever the equation names is added to them. Every structure has that same count, which stay whole on the slab but are arranged anew, and its energy is taken against the layer alone, as its own search arranged it, which needn't be the lowest way. What is added can squeeze the spectators into the rest of a small cell, which can cost more than on a wide face at this coverage. Only a metal atom that is added, bare or in a complex, may bond to spectators, and not if one of its ligands is their like. Any other bond to one counts as another species, and so as another step. Whether such a layer would form, or last at a process's temperature, isn't tested here.", "the_layer_alone_in_rev-vdW-DF2": {"copies_by_their_bonds": {"F to 2 Rh": 6, "F to 1 Rh": 4, "F to 3 Rh": 2}}, "known_errors": ["Against 9 binding energies of H, O and small molecules on Ru, Rh and Ir, derived from measurements, the mean absolute error was 0.33 eV (29% of the mean size) in rev-vdW-DF2, 0.49 (43%) in r²SCAN+rVV10, 0.33 (29%) in optB88-vdW and 0.29 (25%) in RPBE. In rev-vdW-DF2, all of them were too strong. RPBE's error is mostly that of NH₃ and two alkanes, which it binds too weakly or not at all. In rev-vdW-DF2, 7 differences between them of over 0.2 eV (0.61 on average) were 25% off, and 100% had the right sign. So rev-vdW-DF2 missed our pass mark (0.2 eV and 25%, with differences under 50% off and 85% right in sign). Trends between faces are barely tested. No measured case had a halogen, a precursor or a large ligand, or was on Mo or a compound.", "That check is of clean faces. Among spectators only two values were checked, water's binding among O on Ru and CO's barrier to burning among O on Rh (with 0.44 of a layer, against the measured 0.5), and the mean absolute error was 0.18 eV (20% of the mean size) in rev-vdW-DF2, 0.33 (37%) in r²SCAN+rVV10, 0.18 (21%) in optB88-vdW and 0.27 (30%) in RPBE. These are too few for a pass.", "A lower arrangement may exist. A fragment that is no step's reactant has seldom had such a start.", "Of 161 random states and tops on covered faces, a search twice as long from another seed found one lower by over 0.1 eV for 29 (18%), by 1.12 eV at most, and only a higher one for 25. It found one for 1 of the 2 that had none.", "In 14 random cases with no spin in the narrower cells, VASP's r²SCAN+rVV10 gave the saddles' heights over their two ends within 0.008 eV of this program's on average (1.0% of their mean size), and 0.04 eV at worst."], "search": "The learned potential PET-MAD relaxed 72 starts, and then 32 changes to the lowest. Some were set aside, as it bonded to a spectator (35 starts); a spectator rose out of contact with the slab (28 starts). Another learned potential relaxed the lowest again. DFT relaxed 5 of the proposed structures.", "reaction": "SiH4(g) → SiH3* + 0.5 H2(g)", "its_energy_eV": {"covered": {"rev-vdW-DF2": -0.44, "r²SCAN+rVV10": -0.47, "optB88-vdW": -0.45, "RPBE": 0.46, "range": "0.93 eV, 204% of their mean size (0.03 eV without RPBE)", "signs": "differ, but only by RPBE's"}}, "in_rev-vdW-DF2": {"bonded": "Si to 1 Rh", "bonds_to_the_slab_Å": {"Si1–Rh(s)": [2.5]}, "own_bonds_Å": {"Si1–H2": 1.48, "Si1–H3": 1.48, "Si1–H4": 1.49}, "bader_charge_e": 0.6, "bader_charges_e": {"Si1": 2.31, "H2": -0.59, "H3": -0.59, "H4": -0.54}, "work_function_eV": {"the_layer_alone": 8.14, "with_it": 7.58}, "wavenumbers_cm-1": "95 107 213 299 353 434 769 865 901 2152 2198 2202", "to_the_nearest_spectators_Å": ["H2–F(l) 2.72", "H3–F(l) 2.74", "Si1–F(l) 2.82"], "structure_Å": "Si1 0.00 0.00 2.46; H2 -0.05 1.44 2.82; H3 -1.26 -0.70 2.81; H4 1.25 -0.69 2.88; Rh(s) 0.44 -0.26 0.01; F(l) -0.81 3.69 1.50; F(l) -3.62 -1.16 1.50; F(l) -2.31 1.32 1.51"}, "notes": ["On the clean face it relaxed to 3 H* + Si*."], "doubts": ["Some of these results are doubtful; see the notes after them."], "notes_on_the_results": {"doubts": ["In rev-vdW-DF2 2 of 5 starts of SiH3* didn't stay as they were. The lowest of those became 3 H* + Si*, 6.60 eV below the given state, which may be short-lived."]}, "run_times": ["a search for a fragment's layers with the learned potential PET-MAD (88 atoms): 1,709 s on 16 vCPUs (AMD EPYC).", "anneals by molecular dynamics, and relaxations with a learned potential, and not DFT (76 atoms): 104 s on one shared H100.", "relaxations with a learned potential, and not DFT, 2 runs (76 to 80 atoms): 2 s each on one shared H100.", "rev-vdW-DF2 relaxation of a slab in our DFT code, 9 runs (76 to 80 atoms): 58 to 333 s each on 16 vCPUs (AMD EPYC, Intel Xeon).", "rev-vdW-DF2 single point on a slab in our DFT code, with a search for lower electronic states, 3 runs (76 to 80 atoms): 21 to 414 s each on 16 vCPUs (AMD EPYC, Intel Xeon).", "a search for a fragment's poses with the learned potential PET-MAD (68 atoms): 138 s on 16 vCPUs (AMD EPYC).", "a search for a fragment's poses among spectators with the learned potential PET-MAD (80 atoms): 534 s on 16 vCPUs (AMD EPYC).", "r²SCAN+rVV10 single point on a slab in our DFT code, with a search for lower electronic states, 2 runs (76 to 80 atoms): 120 to 136 s each on 16 vCPUs (AMD EPYC).", "optB88-vdW single point on a slab in our DFT code, with a search for lower electronic states, 2 runs (76 to 80 atoms): 36 to 63 s each on 16 vCPUs (AMD EPYC).", "RPBE single point on a slab in our DFT code, with a search for lower electronic states, 2 runs (76 to 80 atoms): 35 to 47 s each on 16 vCPUs (AMD EPYC).", "rev-vdW-DF2 force constants of an adsorbate by finite differences in our DFT code (80 atoms): 587 s on 16 vCPUs (Intel Xeon)."]}